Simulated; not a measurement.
{"title": "A matched pair for the selective deposition of P-doped Si: PH₂(tBu), with no inhibitor, on H-terminated Si and on SiO₂", "precursor": "PH₂(tBu) [(tert-butyl)phosphine]", "series": ["Selective deposition: PH₂(tBu) [(tert-butyl)phosphine], with no inhibitor, on two surfaces. The first is each member in turn, and the second is amorphous SiO₂ with 4.1 OH per nm²", "Selective deposition: each precursor, with no inhibitor, on two surfaces. The first is Si(100)-(2×1), with one H on each dimer atom, and the second is amorphous SiO₂ with 4.1 OH per nm²"], "method": "Plane-wave PAW DFT, on periodic slabs. Learned potentials quenched any glass and proposed the poses and paths, and r²SCAN+rVV10 refined the lowest, so it gives the structures, bond lengths and charges. The other functionals' energies are single points on those structures, with hybrids only where the slab has a gap. A lower pose or path may exist, and only a few sorts of first reaction were searched.", "known_errors": "Such calculations failed our test of whether they predict a measured selectivity. A kinetic rule, which we fixed beforehand, turned their energies into a call of growth on one surface, on the other, or with no selectivity. It was right for 22 of 50 published cases (44%), where always saying “no selectivity” is right for 25. Of the 25 selective cases it got 6 and had 3 backwards, and it called 9 of the other 25 selective. Where all the functionals agreed it was right for 19 of 38. On 24 further cases it got 11, as does that same guess. This tests the slabs, the energies and that rule together, and says nothing of any one energy's accuracy. The simpler comparisons of rates that are given here weren't tested themselves, and neither they nor the methods' agreement should be read as a forecast of whether or where a film grows. Each surface is one small, ideal patch, which is taken to stay as it is. A rate is that of the most reactive site that was found, however scarce, so a face with few such sites can seem as reactive as one with many. Steps, grain boundaries, dirt, later reactions, the precursor's decomposition in the gas and the growth of nuclei are left out, so a ratio of first steps' rates isn't a film's selectivity. This method's transition states missed our check against measurements: r²SCAN+rVV10 put 18 of 19, mostly of small molecules on silicon and metals, lower against the gas than experiments do, and was off by 0.38 eV on average (76% of their mean size, or 3.7 decades in a rate at 250 °C), and rev-vdW-DF2 by 0.30 eV (59%). A second check judged r²SCAN+rVV10's mean errors by pass marks that we fixed beforehand. Its measurements are mostly of small molecules, and its desorptions mostly of weakly bound ones, near 200 K. The 55 free-energy barriers to desorption from metals were 22% off, mostly too high, which passes, but is no better than guessing one value for all (rev-vdW-DF2 was 30% off, mostly too low, and misses). Without Au and Ag r²SCAN+rVV10's error is 32%, which would miss. The 31 on bare oxides and graphite were 18% off, which passes (rev-vdW-DF2 was 29% off, and misses). The 20 prefactors of desorption were 1.5 decades off, mostly too high, which only just passes, but is no better than guessing one value for all. The 16 free-energy barriers to a first reaction on metals were 26% off, mostly too low, which misses (rev-vdW-DF2 was 26% off, mostly too low, and misses). The 14 free-energy barriers to a layer's decomposition on metals were 51% off, mostly too high, which misses, and is no better than guessing one value for all (rev-vdW-DF2 was 50% off, and misses). The worst was four times too high, in a perfect layer that left its fragments no free site, and 3 more layers gave no value. The 10 chances that a precursor reacts at a collision were 4.2 decades off, too high in 8, which misses, and is no better than guessing one value for all (rev-vdW-DF2 was 4.0 decades off, too high in 8, and misses). About half of those references are our estimates from the dose that saturates a face, whereas the calculation is for its best site. The 12 chances that H₂ or CH₄ reacts at a collision with a metal were 1.6 decades off, too high in 12, which passes (rev-vdW-DF2 was 1.0 decades off, too high in 10, and passes). The 43 full layers' densities were 27% off, which misses. On metals the outcome was right for 42 of 43 molecules that react on heating, and 18 of 27 that leave whole, which misses. Another 5 of its slowest cases hadn't ended. No rate was checked for a precursor of Mo, Ru or Hf, on a native oxide, or for any precursor on a layer. Our H-terminated Si(100) is taken to keep all its H, but a dimer's loss of H₂ costs only 2.2 eV on average in r²SCAN+rVV10. So a hot face has some bare dimers, whose reactions are left out, and can outweigh those that are given. The SiO₂ slab isn't in its lowest form. The values here count from the slab as it was prepared, unless they say otherwise.", "definitions": "Energies are electronic ones, in eV, with no zero-point term. A binding energy, a top and a reaction energy count from the surface and the molecule apart, and are negative where they lie lower. A reaction's top is its highest saddle, or what stands in for one, and its products may lie higher still. Its barrier is that top above the whole molecule's bound state, as it's given. No barrier was searched between that state and the gas or a path's start, so the desorption barrier is taken as the binding's size. A reaction's values are those of the site where its path was followed, and its product may lie lower at another. A table of the fastest reaction's rates takes each method's own fastest at each temperature. A star marks what is bound to the surface, and ·H a molecule or ligand that has taken up a hydrogen.", "rates": {"about": "Rates are by transition-state theory, from each named method's energies on r²SCAN+rVV10's structures, with a value for each temperature. The spread is the range of the methods' logarithms. rev-vdW-DF2 and optB88-vdW are close kin, so their agreement shows little. Gases are ideal, with their translation, rigid rotation, symmetry number and spin. Calculated vibrations are r²SCAN+rVV10's harmonic ones, of the whole molecule and of the surface's light atoms that it engages. A small imaginary one counts as real, and any under 50 cm⁻¹ is raised to that. Estimated vibrations come from a rule of ours, which turns a gas's rigid motions into soft vibrations and is fitted to calculated ones, so their prefactors are only typical ones. On 919 calculated states, most of them outside that fit, it misses the free energy's thermal part by 12% on average (about 13-fold in a rate at 280 °C), and by far more with bulky ligands, so it's shifted to match a like calculated state where there is one. Every site is taken to cover 0.2 nm², to match the calculated one, to ignore its neighbours and to trap each molecule that strikes it while it's empty. Desorption follows from that by detailed balance. “At once” marks a constant over kT/h, about 10¹³ s⁻¹, where this theory fails and no spread is given. A reaction's rate is how fast an unreacted site is converted for good, if that were its only reaction. A product can fall back until its by-product leaves, or until a further step uses it up, which is assumed to take a second. Only the time that a site spends unreacted is counted, so a rate can exceed that step's. The rate includes the wait for a molecule, so it can't exceed the collisions, and methods that all reach that limit may still differ on the barrier. Tunnelling, other conformers and a weakly bound molecule's free gliding are left out, so the spread isn't the whole error. These are single steps on an ideal face, and not rates of growth.", "celsius": [400, 500, 600], "pressures_Pa": {"precursor": 10}}, "surfaces": {"H-terminated Si": {"is": "Si(100)-(2×1), with one H on each dimer atom", "note": "This is the flat monohydride, whereas a wafer that was last cleaned in HF is rougher and richer in H.", "slab's_band_edges_from_the_vacuum_eV": {"r²SCAN+rVV10": {"highest_filled": -5.24, "lowest_empty": -3.56}, "HSE06-D3(BJ)": {"highest_filled": -5.49, "lowest_empty": -3.37}}}, "SiO₂": {"is": "amorphous SiO₂ with 4.1 OH per nm²", "note": "This is one patch of 1.5 nm² of one glass, whose sites differ from each other and from other patches'. It has strained small rings, and hollows about 5 Å deep.", "slab's_band_edges_from_the_vacuum_eV": {"r²SCAN+rVV10": {"highest_filled": -8.15, "lowest_empty": -1.93}, "HSE06-D3(BJ)": {"highest_filled": -9.09, "lowest_empty": -1.75}}}}, "precursor_on_the_clean_surfaces": {"H-terminated Si": {"cell": "1.18 nm², 80 atoms before the gas, 2×2 k-points and 510 eV", "whole_molecule": {"held_by": "no bond or hydrogen bond, going by distances", "shortest_distances_Å": {"its P to the face's H": 2.88}, "binding_energy_eV": {"r²SCAN+rVV10": -0.33, "rev-vdW-DF2": -0.33, "optB88-vdW": -0.45, "HSE06-D3(BJ)": -0.46, "ωB97M-V": -0.44, "spread": "0.13 eV (39%)"}, "vibrations": "calculated", "desorption": {"log10_rate_constant_per_second": {"r²SCAN+rVV10": ["at once", "at once", "at once"], "rev-vdW-DF2": ["at once", "at once", "at once"], "optB88-vdW": ["at once", "at once", "at once"], "HSE06-D3(BJ)": ["at once", "at once", "at once"], "ωB97M-V": ["at once", "at once", "at once"]}}}, "fastest_reaction_by_r²SCAN+rVV10_at_500_C": {"equation": "Si–H* + PH₂(tBu) → Si–PH(tBu)* + H₂", "sort": "exchange of its H with the face's Si–H", "lengths_at_its_top_Å": {"Si–H, parting": 1.87, "P–H, parting": 1.51, "H–H, forming": 1.3, "P–Si, forming": 2.31}, "barrier_eV": {"r²SCAN+rVV10": 1.85, "rev-vdW-DF2": 1.8, "optB88-vdW": 1.91, "HSE06-D3(BJ)": 1.86, "ωB97M-V": 2.3, "spread": "0.50 eV (27%)"}, "top_eV": {"r²SCAN+rVV10": 1.53, "rev-vdW-DF2": 1.47, "optB88-vdW": 1.46, "HSE06-D3(BJ)": 1.41, "ωB97M-V": 1.87, "spread": "0.46 eV (30%)"}, "reaction_energy_with_the_by_product_in_the_gas_eV": {"r²SCAN+rVV10": -0.35, "rev-vdW-DF2": -0.4, "optB88-vdW": -0.49, "HSE06-D3(BJ)": -0.47, "ωB97M-V": -0.33, "spread": "0.16 eV (46%)"}, "desorption_barrier_of_the_by_product_eV": "The products lie under 0.1 eV higher apart than where the path ended, which may be a strained state.", "vibrations": "calculated and estimated"}, "other_reactions": [{"equation": "PH₂(tBu) → PH(tBu)* + H*, opening one of the face's Si–Si bonds", "r²SCAN+rVV10": {"top_eV": 0.79, "reaction_energy_eV": -0.5}, "notes_on_the_results": {"doubts": ["At 500 °C its product mostly falls back."]}}, {"equation": "PH₂(tBu) → PH₂* + tBu*, opening one of the face's Si–Si bonds", "doubts": ["Some of these results are doubtful; see the notes after them."], "r²SCAN+rVV10": {"top_eV": 1.79, "reaction_energy_eV": -0.16}, "notes_on_the_results": {"doubts": ["Its reaction energy is that of a lower form of the product, to which no way was calculated."]}}]}, "SiO₂": {"cell": "1.45 nm², 101 atoms before the gas, 1×1 k-points and 540 eV", "whole_molecule": {"held_by": "1 hydrogen bond between its P and the face's H", "shortest_distances_Å": {"its P to the face's H": 2.24}, "bader_charge_of_the_bound_molecule_e": 0.1, "binding_energy_eV": {"r²SCAN+rVV10": -0.85, "rev-vdW-DF2": -0.81, "optB88-vdW": -1.03, "HSE06-D3(BJ)": -0.98, "ωB97M-V": -0.84, "spread": "0.22 eV (26%)"}, "vibrations": "calculated", "desorption": {"log10_rate_constant_per_second": {"r²SCAN+rVV10": [11.2, 11.9, 12.4], "rev-vdW-DF2": [11.5, 12.1, 12.6], "optB88-vdW": [9.8, 10.7, 11.3], "HSE06-D3(BJ)": [10.2, 11.0, 11.6], "ωB97M-V": [11.3, 11.9, 12.4], "spread": [1.7, 1.4, 1.3]}}}, "fastest_reaction_by_r²SCAN+rVV10_at_500_C": {"equation": "O–H* + PH₂(tBu) → O–PH(tBu)* + H₂", "sort": "exchange of its H with the face's O–H", "lengths_at_its_top_Å": {"O–H, parting": 1.17, "P–H, parting": 1.74, "H–H, forming": 1.06, "P–O, forming": 2.0}, "barrier_eV": {"r²SCAN+rVV10": 2.81, "rev-vdW-DF2": 2.65, "optB88-vdW": 2.74, "HSE06-D3(BJ)": 2.92, "ωB97M-V": 3.02, "spread": "0.37 eV (13%)"}, "top_eV": {"r²SCAN+rVV10": 1.96, "rev-vdW-DF2": 1.84, "optB88-vdW": 1.7, "HSE06-D3(BJ)": 1.94, "ωB97M-V": 2.18, "spread": "0.48 eV (24%)"}, "reaction_energy_with_the_by_product_in_the_gas_eV": {"r²SCAN+rVV10": -0.39, "rev-vdW-DF2": -0.42, "optB88-vdW": -0.6, "HSE06-D3(BJ)": -0.42, "ωB97M-V": -0.38, "spread": "0.22 eV (56%)"}, "desorption_barrier_of_the_by_product_eV": {"r²SCAN+rVV10": 0.07, "rev-vdW-DF2": 0.05, "optB88-vdW": 0.08, "HSE06-D3(BJ)": 0.07, "ωB97M-V": 0.07, "spread": "0.03 eV"}, "vibrations": "calculated and estimated"}, "other_reactions": [{"equation": "O–H* + PH₂(tBu) → O–PH₂* + isobutane", "r²SCAN+rVV10": {"reaction_energy_with_the_by_product_in_the_gas_eV": -0.38}, "notes_on_the_results": {"doubts": ["No path was found."]}}, {"equation": "PH₂(tBu) → C₄H₁₀P* + H*, by P–H scission, with the H going to the face's O, opening one of the face's Si–O bonds", "doubts": ["Some of these results are doubtful; see the notes after them."], "r²SCAN+rVV10": {"top_eV": 1.64, "reaction_energy_eV": 0.43}, "notes_on_the_results": {"doubts": ["At 500 °C its product mostly falls back.", "Another proposed path, which might be lower, came to nothing in DFT.", "A path with a saddle 0.29 eV lower was passed over, for its poorer product or its other stages."]}}]}}, "comparison": {"about": "These are calculated steps on ideal slabs, and no forecast of whether or where a film grows, even where the methods agree. A rule that we built on such steps called 22 of 50 published cases of selective deposition rightly (44%), where always saying “no selectivity” gets 25. What follows comes from the same states as the rates above. The precursor's uptake is how often an empty site gains it for at least a second. Where the bound molecule stays that long, every collision is assumed to count, less any that a calculated saddle before that state turns back. Otherwise it's the collisions times the chance of its likeliest reaction that leaves its central atom there. It has a range where a product can fall back or carry that atom off, or where the whole molecule, if it ignored its neighbours, would fill most sites but leaves within a second, as the further step that uses that state up takes a second or no time. Where r²SCAN+rVV10 has a by-product leave within that second, its calculated exit is the further step, and gives no range.", "log10_of_the_precursor's_uptake_on_H-terminated Si_over_that_on_SiO₂": {"r²SCAN+rVV10": ["4.6 to 9.9", "2.6 to 8.8", "2.5 to 7.9"], "rev-vdW-DF2": ["4.0 to 9.4", "2.5 to 8.4", "2.3 to 7.5"], "optB88-vdW": ["4.7 to 9.1", "2.5 to 8.1", "2.9 to 7.3"], "HSE06-D3(BJ)": ["5.0 to 11.1", "2.9 to 9.8", "2.7 to 8.9"], "ωB97M-V": ["7.0 to 10.1", "4.6 to 8.9", "2.8 to 8.1"], "spread": [3.0, 2.1, 1.6]}, "at_500_C": "By r²SCAN+rVV10, on H-terminated Si the precursor is taken up by reacting (Si–H* + PH₂(tBu) → Si–PH(tBu)* + H₂), at about 10^-10 s⁻¹, or at about 10^-5 s⁻¹ if the product of another path (PH₂(tBu) → PH(tBu)* + H*, opening one of the face's Si–Si bonds), which can fall back, is used up at once. On H-terminated Si every H is taken to stay, but some may leave as H₂ at this temperature, and the uptake at the freed atoms, which is left out, could be far faster and so overturn any lead of the other face's. On SiO₂ the precursor is taken up by reacting (O–H* + PH₂(tBu) → O–PH(tBu)* + H₂), at under 10^-10 s⁻¹. On SiO₂ a reaction whose path wasn't found could be faster. Its calculated uptake is at least tenfold faster on H-terminated Si by all 5 methods. It's under 10^-4 s⁻¹ on both by all 5 methods."}, "run_times": {"about": "Measured hours of all the calculations that this pair draws on, most of which other records share. A card is a GPU.", "programs": ["dft", "dft", "PET-MAD-S 1.6.0", "simple-dftd3 1.7"], "r²SCAN+rVV10": {"core_hours": 155.35}, "rev-vdW-DF2": {"core_hours": 6.66}, "optB88-vdW": {"core_hours": 10.82}, "HSE06-D3(BJ)": {"core_hours": 43.12, "card_hours": 0.01}, "ωB97M-V": {"core_hours": 102.67, "card_hours": 0.02}, "searches, and other runs": {"core_hours": 253.02, "card_hours": 0.29}}}